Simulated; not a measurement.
{"formula": "TiV2O4", "space_group": "Fd-3m", "property": "relaxed structure and formation energy", "method": {"name": "r²SCAN+U (U = 1.4 eV on Ti and 1 eV on V)", "program": "dft", "known_error": "On oxides and halides with a U in our tests, it missed measured formation enthalpies by 0.03 eV per atom and volumes by 1% on average. Its competing phases and elements may have used any of our builds. Put on one zero, their energies agreed within 0.13 meV per atom in nine of ten, but about one magnetic run in fifty ended in another state."}, "notes": ["A learned potential took the relaxation's first steps, and DFT finished it. No distortion of lower symmetry was looked for, except any that an order of spins or orbitals brings, so the crystal may be unstable against one.", "The hull is built from a list of measured and predicted phases of these elements, in the same method. Most of those were relaxed by a learned potential and then loosely by DFT, which in a few left the potential's cell as it was.", "The energies of the metals with a U, and of O₂, F₂ and Cl₂, each have a shift that is fitted to measured formation enthalpies.", "The formation energy is relative to Ti's fitted energy, V's fitted energy and O₂'s fitted energy.", "Its gap is called direct or indirect in the zone of the magnetic cell, which is twice as large as the crystal's primitive cell and folds its bands.", "In our tests on oxides, the gap in r²SCAN with a U missed measured ones by 0.5 eV on average, and was about as often too wide as too narrow.", "r²SCAN+U can choose the wrong magnetic order, or give one to a crystal that really has none."], "caution": "Some of these results are doubtful; see the notes after them.", "structure": {"origin_choice": 2, "cell": {"a": 8.521}, "sites": [["Ti", "8a", 0.125, 0.125, 0.125], ["V", "16d", 0.5, 0.5, 0.5], ["O", "32e", 0.2502, 0.2502, 0.2502]], "relaxed_in": "r²SCAN+U (U = 1.4 eV on Ti and 1 eV on V)", "before_relaxation": {"source": "a calculated one from the Open Quantum Materials Database", "space_group": "Fd-3m", "origin_choice": 2, "cell": {"a": 8.63}, "sites": [["Ti", "8a", 0.125, 0.125, 0.125], ["V", "16d", 0.5, 0.5, 0.5], ["O", "32e", 0.25, 0.25, 0.25]]}}, "values": {"formation_energy_eV_per_atom": -2.685, "energy_above_hull_meV_per_atom": 0, "band_gap_eV": 1.32, "gap_is_direct": false, "least_direct_gap_eV": 1.38, "density_g_per_cm3": 4.59, "volume_Å3_per_atom": 11.05, "magnetic_order": "antiferromagnetic", "kind_of_order_is_decided_in_this_method": true, "net_moment_μB_per_formula_unit": 0.0, "dimensions_of_bonding": 3, "is_polar": false, "nearest_neighbours_Å": {"Ti–O": 1.85, "V–O": 2.13}, "neighbours": {"Ti": "4 O at 1.85 Å [TiO₄ tetrahedron]", "V": "6 O at 2.13 Å [VO₆ octahedron]", "O": "1 Ti at 1.85 Å and 3 V at 2.13 Å"}, "shortest_distances_of_other_pairs_Å": {"V–V": 3.01, "Ti–V": 3.53, "Ti–Ti": 3.69}, "lowest_mixture_of_other_formulas": [{"formula": "TiVO3", "space_group": "R-3", "share_of_atoms": 0.714, "formation_energy_eV_per_atom": -2.905, "structure_is_from": "the Materials Project"}, {"formula": "VO", "space_group": "Pmmn", "share_of_atoms": 0.286, "formation_energy_eV_per_atom": -2.125, "structure_is_from": "the Materials Project"}], "energy_above_that_mixture_meV_per_atom": -3}, "notes_on_the_results": {"notes": ["Through its 4 O, Ti shares corners with 12 V. Through its 6 O, V shares edges with 6 V, and corners with 6 Ti.", "Another structure of this formula, one built by analogy with a form of Mn₂TiO₄, in space group P4_322, lies 63 meV per atom above the crystal.", "The relaxed crystal is itself among the listed phases, one from OQMD.", "In its magnetic order, a distortion strains the crystal by up to 0.4% and shifts atoms by up to 0.03 Å, which is averaged out in the structure that is given.", "Occupations of the d shells' natural orbitals, out of 1 for each spin, with U = 1.4 eV on Ti and 1 eV on V: Ti, 0.26, 0.25 × 2, 0.19 × 2 in both spins; V, majority 0.95 × 2, 0.94, 0.16 × 2 and minority 0.13 × 2, 0.06 × 2, 0.05."]}, "run_times": {"relaxation_and_ground_state": ["The learned potential PET-OMat, first guess at the structure, which DFT may not use (14 atoms): 16 s on 4 vCPUs (Intel Xeon).", "r²SCAN+U single point, 10 runs: from 5 s (14 atoms, 4×4×4 k-mesh, spin-polarised) to 32 s (28 atoms, 64 k-points, spin-polarised, light settings) on 4 vCPUs (AMD EPYC), summing to 2.4 min.", "r²SCAN+U single point (28 atoms, 108 k-points, spin-polarised): 21 s on 16 vCPUs (AMD EPYC).", "r²SCAN+U relaxation, 2 runs (spin-polarised, 5 steps): 6 s (14 atoms, 5×5×5 k-mesh) and 18 s (28 atoms, 36 k-points) on 16 vCPUs (AMD EPYC).", "r²SCAN+U single point with band energies, 2 runs (28 atoms, 108 k-points, spin-polarised): 40 s (bands at 34 k-points) and 65 s (bands at 64 k-points) on 16 vCPUs.", "Together these used 51 vCPU-minutes."]}}